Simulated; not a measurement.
{"formula": "GaAs", "space_group": "F-43m", "property": "point defect", "of": {"defect": "Cr on Ga's site"}, "method": {"name": "HSE06 supercell at one k-point, with the atoms relaxed from where r²SCAN left them after a search in PBEsol, and corrected for its size, with r²SCAN's changes of energy in a larger supercell of 128 atoms", "program": "VASP 6.6.1, with our DFT code for the band gap and the permittivities, our DFT code for the step to the valence-band top, and pydefect 0.10.1 for the correction", "known_error": "Twelve levels of V to Ni in five semiconductors, none an oxide or halide, lay 0.2 eV too near the valence band on average and up to 0.75; those tests had no larger supercell and no relaxation in the hybrid. This method failed a later check on 3d metals on a host atom's site, though it would have passed without the cases in Ge. It missed 10 of 29 measured levels, and we allowed at most a fifth. With each missed one put at a band edge, it was off by 22% of the gap on average, and a guess of mid-gap by 22%. That leaves out 16 more, which it hadn't settled or hadn't been run for. Of the 14 in hosts other than Ge it missed 1, and was off by 9%, against that guess's 22%. Any check of this hybrid's levels against measurement, here or in the notes, used r²SCAN's step from the supercell's highest filled level to the valence-band top. None was repeated with the hybrid's own step, which is used here. That step is calculated in our DFT code, and is taken to be the same in VASP."}, "notes": ["Where Cr has a partly filled d or f shell, its levels are less sure, since its starting structures and spins are r²SCAN's, and a hybrid too can misplace such a shell.", "Only the nearest neighbours are listed, so longer bonds may be left out."], "caution": "Some of these results are doubtful; see the notes after them.", "values": {"host_band_gap_eV": 1.35, "stable_charges": [1, 0, -1], "transition_levels": [{"charges": "+1/0", "above_valence_band_eV": 0.01, "below_conduction_band_eV": 1.34}, {"charges": "0/-1", "above_valence_band_eV": 0.67, "below_conduction_band_eV": 0.68}]}, "measured": ["Measured on GaAs (F-43m): defect level above the valence band 0.4 eV (for Cr, donor, substitutional, absorption photoionization).", "Measured on GaAs (zincblende, F-43m): defect level above the valence band 0.79 eV (for Cr, acceptor).", "Measured on GaAs (F-43m): defect level above the valence band 0.5 eV (for Cr, hole trap, donor-like, Cr3+/Cr4+ level of isolated Cr on Ga site, approximate, photocapacitance and DLTS).", "Measured on GaAs (F-43m): defect level above the valence band 0.7 eV (for Cr, 300 K, acceptor).", "Measured on GaAs (zincblende, F-43m): defect level above the valence band 0.81 eV (for Cr, acceptor).", "Measured on GaAs (F-43m): defect level below the conduction band 0.84 eV (for Cr, acceptor, approximate).", "Measured on GaAs (F-43m): defect level below the conduction band 0.56 eV (for Cr, deep acceptor, photothermoelectric)."], "structure": {"cell": {"a": 5.666}, "sites": [["Ga", "4a", 0, 0, 0], ["As", "4c", 0.25, 0.25, 0.25]], "relaxed_in": "r²SCAN", "starting_structure": "a measured one from the Crystallography Open Database"}, "ground_state": {"method": "r²SCAN", "program": "our DFT code", "energy_above_hull_meV_per_atom": 0, "magnetic_order": "none"}, "notes_on_the_results": {"notes": ["Charges from +3 to −3 were calculated, in a supercell of 54 atoms whose images lie 12.0 Å apart. There, at one mean-value k-point, away from Γ, VASP relaxed 34 defect structures with PBEsol, and then, with r²SCAN, the best at each charge that the defect held. A relaxation stops, often at its first step in the second functional, once it is predicted to gain under 4 meV more in the first or 8 meV in the second, and that gain is counted. One that runs out of steps may have up to 50 meV left. The size correction (after Kumagai and Oba) uses a static permittivity of 13.6.", "VASP then relaxed the perfect cell and six of the defect's structures in HSE06, on the same lattice. The perfect cell's atoms hardly moved. The valence-band top is the perfect cell's highest level, moved by HSE06's own step from its k-point to the true top, and the gap of 1.4 eV is HSE06's by our DFT code. The step from the perfect cell's highest filled level to the valence-band top is 0.21 eV, by two HSE06 runs in our DFT code on r²SCAN's structures: the perfect supercell at its one k-point, and the crystal's own cell on a k-mesh. Having only one k-point shifts that level, usually downwards through the exact exchange, and counting the step from it cancels that error.", "With r²SCAN, VASP also relaxed the states that are stable or nearly so in a larger supercell, of 128 atoms whose images lie 16.0 Å apart, and corrected them likewise. That changed their energies by −0.09 eV at +1, +0.01 eV at 0, +0.03 eV at −1 and −0.09 eV at −2. HSE06 wasn't run in that cell, and its energies at those charges are given the same changes. A still larger cell might move a level by up to as much again, either way.", "As the Fermi level rises through the gap, the defect's charge goes from +1 to 0, then −1. (+1/0) lies 0.01 eV above the valence-band top and 1.34 eV below the conduction-band bottom. (0/−1) lies 0.67 eV above the valence-band top and 0.68 eV below the conduction-band bottom.", "Counting from the valence-band top, the study from r²SCAN's energies, in the same gap, has (+1/0) at 0.19 eV; (0/−1) at 0.83 eV.", "At a charge of +1, with two unpaired electrons and 77% of the atoms' spin on one Cr, it has 4 As at 2.45 Å, where Ga had 4 As at 2.45 Å. At a charge of 0, with three unpaired electrons and 85% of the atoms' spin on one Cr, it has 4 As at 2.46 Å, where Ga had 4 As at 2.45 Å. At a charge of −1, with four unpaired electrons and 91% of the atoms' spin on one Cr, it has 4 As at 2.46 to 2.49 Å, where Ga had 4 As at 2.45 Å.", "In HSE06 some of the charge is in a band at a charge of +3, so that state is left out.", "The defect's own relaxation in HSE06 gained 0.01 eV at +1, 0.01 eV at 0, 0.01 eV at −1, 0.01 eV at −2 and 0.03 eV at −3.", "No figures are given for its capture of an electron at a charge of 0, since this study doesn't settle them.", "The level (+1/0) lies so near the valence-band top that the charge +1 may not be stable.", "The remaining notes are on the crystal's structure and ground state.", "At its size, the gap in r²SCAN is typically 20 to 40% too narrow, by our tests, and can be under half the real one."]}, "run_times": {"this_property": ["Our DFT code, r²SCAN single point (2 atoms, 6×6×6 k-mesh): 3 s on 4 vCPUs (AMD EPYC).", "Our DFT code, HSE06 single point with band energies (2 atoms, 7×7×7 k-mesh, bands at 1 k-point): 8 s on 16 vCPUs (AMD EPYC).", "Our DFT code, r²SCAN single point with band energies (2 atoms, 7×7×7 k-mesh, bands at 4 k-points): 4 s on 4 vCPUs (AMD EPYC).", "Our DFT code, r²SCAN DFPT Γ-point phonons, permittivity and Born charges with their ground state (2 atoms, 8×8×8 k-mesh, 8×8×8 k-mesh for the density and further k-points of its own for the field's response): 16 s on 4 vCPUs (Intel Xeon).", "pydefect, finite-size charge corrections, 46 runs: 2 to 4 s each on 4 vCPUs, summing to 1.9 min.", "Our DFT code, HSE06 single point of the perfect supercell for the step to the valence-band top (54 atoms, 1 k-point): 38 s on 16 vCPUs (Intel Xeon).", "Our DFT code, HSE06 single point with band edges for the step to the valence-band top (2 atoms, 576 k-points): 17 s on 16 vCPUs (Intel Xeon).", "Its runs, timed or not, include those on the perfect crystal, and the semilocal search for the defect's structures."]}}